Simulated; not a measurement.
{"formula": "Cr2S2IBr", "space_group": "Pmm2", "property": "relaxed structure and formation energy", "method": {"name": "r²SCAN+rVV10", "program": "dft", "known_error": "On layered crystals in our tests, it missed measured formation enthalpies by 0.08 eV per atom and volumes by 1.9% on average. Its competing phases and elements may have used any of our builds. Put on one zero, their energies agreed within 0.13 meV per atom in nine of ten, but about one magnetic run in fifty ended in another state."}, "notes": ["A learned potential took the relaxation's first steps, and DFT finished it. No distortion of lower symmetry was looked for, except any that an order of spins or orbitals brings, so the crystal may be unstable against one.", "The values with spin–orbit coupling rest on a further run, with no atom moved and the spins started along c. All the others leave it out.", "The hull is built from a list of measured and predicted phases of these elements, in the same method. Most of those were relaxed by a learned potential and then loosely by DFT, which in a few left the potential's cell as it was.", "In our tests the cohesive energies of 22 transition metals missed by 0.4 eV per atom on average, and a compound carries its elements' errors in proportion.", "A label such as Cr1 counts that element's sites, in the structure's order.", "Our list of phases has no other structure of this formula, so none was compared.", "Without a U, the gap in r²SCAN+rVV10 of a compound with moments on an open d shell can be several times too narrow.", "r²SCAN+rVV10 can choose the wrong magnetic order, or give one to a crystal that really has none."], "caution": "Some of these results are doubtful; see the notes after them.", "structure": {"cell": {"a": 3.609, "b": 4.729, "c": 8.406}, "sites": [["Cr", "1a", 0, 0, 0], ["Cr", "1d", 0.5, 0.5, 0.2385], ["S", "1b", 0, 0.5, 0.05], ["S", "1c", 0.5, 0, 0.1888], ["I", "1b", 0, 0.5, 0.4758], ["Br", "1c", 0.5, 0, 0.7901]], "relaxed_in": "r²SCAN+rVV10", "before_relaxation": {"source": "a calculated one, made by putting other elements into a structure from the Materials Project or the Crystallography Open Database and relaxing it with the learned potential PET-OMat", "space_group": "Pmm2", "cell": {"a": 3.625, "b": 4.74, "c": 9.033}, "sites": [["Cr", "1a", 0, 0, 0], ["Cr", "1d", 0.5, 0.5, 0.2235], ["S", "1b", 0, 0.5, 0.0497], ["S", "1c", 0.5, 0, 0.1738], ["I", "1b", 0, 0.5, 0.4454], ["Br", "1c", 0.5, 0, 0.8024]]}}, "values": {"formation_energy_eV_per_atom": -0.963, "energy_above_hull_meV_per_atom": 9, "cohesive_energy_eV_per_atom": 3.73, "band_gap_eV": 0.79, "gap_is_direct": false, "least_direct_gap_eV": 0.83, "density_g_per_cm3": 4.34, "volume_Å3_per_atom": 23.91, "magnetic_order": "ferromagnetic", "kind_of_order_is_decided_in_this_method": false, "net_moment_μB_per_formula_unit": 6.0, "formation_energy_with_spin_orbit_eV_per_atom": -0.959, "band_gap_with_spin_orbit_eV": 0.73, "dimensions_of_bonding": 2, "is_polar": true, "nearest_neighbours_Å": {"Cr–S": 2.4, "Cr–Br": 2.52, "Cr–I": 2.69}, "neighbours": {"Cr1": "4 S at 2.40 Å and 2 Br at 2.52 Å [CrS₄Br₂ octahedron, angles 83 to 97°]", "Cr2": "4 S at 2.40 Å and 2 I at 2.69 Å [CrS₄I₂ octahedron, angles 83 to 97°]", "S1": "4 Cr at 2.40 Å", "S2": "4 Cr at 2.40 Å", "I": "2 Cr at 2.69 Å (84° apart)", "Br": "2 Cr at 2.52 Å (91° apart)"}, "shortest_distances_of_other_pairs_Å": {"Cr–Cr": 3.59}, "lowest_mixture_of_other_formulas": [{"formula": "CrSBr", "space_group": "Pmmn", "share_of_atoms": 0.5, "formation_energy_eV_per_atom": -1.07, "structure_is_from": "the Materials Project"}, {"formula": "Cr2S3", "space_group": "R-3", "share_of_atoms": 0.278, "formation_energy_eV_per_atom": -1.059, "structure_is_from": "the Materials Project"}, {"formula": "CrI3", "space_group": "P3_112", "share_of_atoms": 0.222, "formation_energy_eV_per_atom": -0.644, "structure_is_from": "the Materials Project"}], "energy_above_that_mixture_meV_per_atom": 9}, "notes_on_the_results": {"notes": ["Through its 4 S and 2 Br, Cr1 shares edges with 6 Cr, and corners with 2 Cr (Cr–S–Cr 160°). Through its 4 S and 2 I, Cr2 shares edges with 6 Cr, and corners with 2 Cr (Cr–S–Cr 160°).", "The strongest bonds, judged by their lengths, form layers, and the shortest contact between those is I–Br at 3.98 Å.", "The formation energy is relative to antiferromagnetic bcc Cr, orthorhombic S₈, solid I₂ and solid Br₂.", "The magnetic order is undecided, since the lowest states are too close to rank with confidence.", "The gap depends on the order: in r²SCAN+rVV10 and on the same k-points, another state, with opposed spins and no net moment, has a gap that is 0.14 eV wider.", "The band gap is indirect, from the zone-boundary point k = (0, 0, 0.5) to the zone-boundary point k = (0.5, 0, 0). Both edges of the gap belong to the majority spin. The least direct gap within one spin lies at the zone-boundary point k = (0, 0, 0.5). Here k is in the reciprocal axes of the conventional cell."]}, "run_times": {"relaxation_and_ground_state": ["r²SCAN+rVV10 single point, 15 runs: from 13 s (6 atoms, 80 k-points, light settings) to 39 s (6 atoms, 320 k-points, spin-polarised) on 4 vCPUs (Intel Xeon), summing to 6.1 min.", "r²SCAN+rVV10 single point, 7 runs (spin-polarised, light settings): from 9 s (24 atoms, 24 k-points) to 19 s (24 atoms, 20 k-points) on 16 vCPUs (Intel Xeon), summing to 1.7 min.", "r²SCAN+rVV10 relaxation, 7 runs (spin-polarised): from 11 s (6 atoms, 126 k-points, 2 steps) to 39 s (12 atoms, 60 k-points, 7 steps) on 16 vCPUs (Intel Xeon), summing to 2.5 min.", "r²SCAN+rVV10 single point with band energies (6 atoms, 280 k-points, bands at 179 k-points, spin-polarised): 25 s on 16 vCPUs (Intel Xeon).", "r²SCAN+rVV10 single point with band energies, 2 runs (6 atoms, spin-polarised): 19 s (80 k-points, bands at 18 k-points) and 59 s (280 k-points, bands at 15 k-points) on 4 vCPUs (Intel Xeon).", "r²SCAN+rVV10+SOC single point with band energies (6 atoms, 80 k-points, bands at 18 k-points): 13 s on 16 vCPUs (Intel Xeon).", "Together these used 1.8 vCPU-hours."]}}